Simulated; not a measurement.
{"formula": "Co3RuGa4", "space_group": "Pmmm", "property": "magnetic moments under pressure", "method": {"name": "r²SCAN, from cells of slightly less and more volume with the shape and atoms relaxed, at 0 K", "program": "dft", "known_error": "In our tests of r²SCAN on three strongly magnetic metals, the net moment's fall with pressure was within 12% of the measured one in two of them, but three times too small in YFe₂, and in 29 crystals whose d ln m/d ln V was 1 or more, another meta-GGA found no magnetic order in half, and typically differed by a factor of two in the rest."}, "notes": ["The remaining notes are on the crystal's structure and ground state.", "r²SCAN puts the magnetic metals Cr, Fe and Co too low in energy beside many of their compounds, so one that has been made can seem unstable, most of all where that element is among its competing phases.", "r²SCAN can give a metal moments that are too large, or that the real one lacks, and can choose the wrong order."], "structure": {"cell": {"a": 2.985, "b": 4.046, "c": 8.093}, "sites": [["Co", "1a", 0, 0, 0], ["Co", "2r", 0, 0.5, 0.2406], ["Ru", "1c", 0, 0, 0.5], ["Ga", "1f", 0.5, 0.5, 0], ["Ga", "1h", 0.5, 0.5, 0.5], ["Ga", "2s", 0.5, 0, 0.2437]], "relaxed_in": "r²SCAN", "starting_structure": "a calculated one from the Alexandria database"}, "values": {"log_moment_slope_with_log_volume": 4.41, "hydrostatic_bulk_modulus_GPa": 178}, "ground_state": {"method": "r²SCAN", "program": "dft", "energy_above_hull_meV_per_atom": 28, "magnetic_order": "antiferromagnetic"}, "notes_on_the_results": {"notes": ["With 2% less and more volume (steps of 0.02 in ln V), and the shape and atoms relaxed, in the same magnetic order, the pressure changes by +3.77 and −3.37 GPa, which is a bulk modulus of 178 GPa. Each 1% of volume changes a by 0.39%, b by 0.29% and c by 0.33%.", "The integral of the spin density's size, which is 0.36 μB per atom, changes by −8.68% when squeezed and by +8.96% when stretched, so d ln m/d ln V is 4.41."]}, "run_times": {"this_property": ["r²SCAN relaxation in a fixed cell, 6 runs (16 atoms, 432 k-points, spin-polarised): from 37 s (1 step) to 73 s (3 steps) on 16 vCPUs (AMD EPYC), summing to 5.5 min."]}}